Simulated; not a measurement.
{"material": "amorphous Sn₅₉Al₂₅Ga₁₆ oxide", "family": "amorphous oxide semiconductors", "design": {"base": "Sn", "second": "Ga", "second_percent": 16, "third": "Al", "third_percent": 25, "fourth": null, "fourth_percent": 0}, "nominal_atomic_percent": {"Al": 8.94, "Ga": 5.72, "O": 64.22, "Sn": 21.11}, "method": "One cell of this glass, which learned potentials quenched from the melt and DFT then relaxed. One cell's values scatter about the glass's. Springs kept the hot anions from pairing. So fast a quench leaves more disorder than a real glass has, and the composition may really crystallise or unmix. VASP then calculated the cells in r²SCAN+rVV10 at one k-point, without spin. A learned potential proposes how the ions follow a strain or a field, and directions in which it slides are pinned. That can leave one cell's modulus a fifth too high. The moduli are Voigt's averages, an upper bound. Neighbours are counted within 1.32 times the cation's usual distance to its three nearest anions, and their means are over the cations. The mean bond length averages each kind of bond's median. The formation energy is from the elements' crystals and molecules, with no correction. The electrons' responses are plain r²SCAN's. The spectrum is of independent electrons on a finer mesh, with the empty bands raised by HSE06's shift. Tauc's line is fitted where α is 30,000 to 200,000 per cm, and no gap is given where it ends well below the cells' lowest transitions. The index is at 633 nm, from ε∞ in a finite field, with that spectrum's dispersion.", "check_against_measurements": {"summary": "Against measurements on dense films and bulk glasses of oxides and oxynitrides, this method's mean error, and its root-mean-square error in a change, were: density 1% low and 5% (45 cases); Young's modulus 18% low and 21% (29 cases); index 1% high and 3% (34 cases); dielectric constant κ 3% low and 37% (76 cases); Tauc gap 13% low and 23% (31 cases, and 1 with no value). Over amorphous materials of all sorts, they were 1% high and 2% for 50 bond lengths, and 1% high and 13% for 53 coordination numbers. No formation energy or thermal conductivity was compared.", "properties": {"density": {"bar": "met", "least_change_taken_as_resolved": "12%"}, "Young's modulus": {"bar": "missed, with an error in a change of 21% (23% among films), against a bar of 11% and 64% for predicting no change", "least_change_taken_as_resolved": "26%"}, "refractive index": {"bar": "missed, with an error in a change of 4.1% among films, against a bar of 3.5% and 19% for predicting no change", "least_change_taken_as_resolved": "7%"}, "dielectric constant κ": {"bar": "missed, with an error in a change of 37% (45% among films), against a bar of 15% and 90% for predicting no change", "least_change_taken_as_resolved": "57%"}, "mean bond length": {"bar": "missed, with an error in a change of 2.7% among films, against a bar of 2% and 22% for predicting no change", "least_change_taken_as_resolved": "4%"}, "mean coordination number": {"bar": "missed, with an error in a change of 13% (15% among films), against a bar of 10% and 69% for predicting no change", "least_change_taken_as_resolved": "17%"}}}, "atoms_in_the_cell": {"Al": 10, "Ga": 6, "O": 66, "Sn": 21}, "density_g_per_cm3": 5.851, "youngs_modulus_gpa": 126.646, "mean_coordination": 5.351, "mean_bond_length_angstrom": 1.99, "formation_energy_ev_per_atom": -2.108, "bulk_modulus_gpa": 115.264, "shear_modulus_gpa": 48.086, "failures": [], "structure_from_the_learned_potential": {"cubic_cell_side_angstrom": 10.648, "positions_angstrom": {"Al": [[3.279, 1.092, 4.57], [3.395, 5.699, 1.904], [5.166, 3.465, 1.964], [4.321, 9.177, 2.903], [7.086, 2.964, 6.099], [1.47, 9.793, 5.014], [6.635, 7.657, 6.554], [2.397, 6.952, 4.057], [1.131, 2.261, 6.589], [2.804, 2.287, 1.878]], "Ga": [[2.473, 7.402, 7.184], [6.664, 9.555, 9.178], [8.974, 1.253, 0.72], [8.253, 3.159, 2.698], [6.216, 10.552, 5.238], [1.3, 0.275, 9.937]], "O": [[7.171, 7.099, 4.878], [4.722, 9.713, 9.049], [9.923, 7.891, 9.121], [10.142, 5.542, 10.34], [0.224, 10.631, 3.803], [5.328, 7.321, 10.519], [2.738, 6.623, 0.418], [2.776, 3.382, 7.111], [4.726, 5.127, 4.311], [2.39, 1.002, 8.38], [7.987, 1.651, 9.836], [1.414, 10.429, 1.049], [3.683, 7.473, 2.927], [9.352, 8.039, 2.938], [1.796, 4.118, 9.892], [5.694, 10.269, 3.488], [1.916, 0.874, 5.737], [6.863, 7.691, 8.553], [7.998, 10.332, 8.161], [0.411, 7.653, 1.078], [0.095, 3.177, 7.859], [3.639, 7.164, 8.578], [2.604, 9.109, 6.517], [8.416, 8.011, 6.723], [5.764, 9.224, 6.453], [2.155, 5.432, 3.23], [8.952, 3.178, 1.004], [8.806, 5.392, 7.625], [7.369, 1.374, 5.366], [6.583, 10.28, 0.314], [6.26, 8.237, 2.388], [6.976, 5.149, 9.744], [8.21, 7.228, 0.424], [0.863, 3.751, 5.529], [10.624, 9.089, 5.965], [1.25, 8.287, 3.905], [4.082, 9.686, 1.162], [8.082, 1.192, 2.549], [5.957, 2.718, 0.548], [2.659, 2.519, 3.759], [4.705, 4.248, 9.02], [7.97, 4.204, 5.268], [7.889, 5.61, 2.529], [1.879, 8.84, 9.496], [1.065, 2.601, 1.865], [10.597, 0.032, 8.614], [5.004, 1.651, 9.012], [10.023, 1.316, 6.358], [8.19, 9.77, 4.404], [3.448, 3.908, 1.566], [9.191, 10.06, 1.235], [6.515, 3.485, 3.146], [5.205, 5.351, 1.772], [1.095, 6.342, 7.904], [10.563, 1.755, 10.241], [5.534, 6.17, 6.867], [7.734, 2.849, 7.727], [5.46, 3.356, 6.42], [4.476, 1.666, 2.234], [10.33, 6.18, 5.121], [9.72, 2.775, 3.785], [4.576, 0.83, 5.807], [2.801, 6.338, 5.728], [10.599, 4.835, 2.137], [3.069, 10.118, 3.893], [2.989, 1.629, 0.123]], "Sn": [[4.922, 0.843, 0.4], [5.338, 6.142, 8.868], [3.163, 2.883, 9.083], [9.334, 1.679, 8.313], [8.521, 6.436, 9.209], [9.643, 9.249, 7.694], [3.629, 8.381, 10.362], [10.495, 5.019, 6.751], [6.516, 3.075, 9.322], [9.229, 0.941, 4.53], [6.695, 5.262, 4.248], [7.428, 9.853, 2.375], [9.238, 7.848, 4.92], [6.533, 6.651, 1.312], [3.817, 10.502, 7.377], [1.017, 6.948, 9.897], [0.221, 3.643, 0.361], [4.08, 4.674, 6.113], [9.606, 6.444, 1.735], [0.291, 9.353, 2.215], [0.957, 3.757, 3.549]]}}, "structure_relaxed_by_dft": {"cubic_cell_side_angstrom": 10.634, "positions_angstrom": {"Al": [[3.283, 1.097, 4.552], [3.392, 5.683, 1.903], [5.157, 3.453, 1.975], [4.323, 9.167, 2.903], [7.081, 2.971, 6.104], [1.471, 9.787, 5.008], [6.611, 7.652, 6.552], [2.403, 6.949, 4.052], [1.134, 2.257, 6.577], [2.791, 2.276, 1.872]], "Ga": [[2.455, 7.406, 7.174], [6.657, 9.554, 9.155], [8.967, 1.25, 0.72], [8.243, 3.167, 2.688], [6.229, 10.544, 5.227], [1.302, 0.255, 9.916]], "O": [[7.147, 7.091, 4.876], [4.707, 9.695, 9.046], [9.908, 7.883, 9.105], [10.119, 5.531, 10.313], [0.223, 10.622, 3.795], [5.308, 7.295, 10.516], [2.728, 6.618, 0.428], [2.773, 3.367, 7.1], [4.714, 5.086, 4.299], [2.389, 0.998, 8.362], [7.969, 1.633, 9.827], [1.435, 10.415, 1.052], [3.693, 7.462, 2.925], [9.326, 8.034, 2.934], [1.789, 4.118, 9.874], [5.696, 10.257, 3.47], [1.919, 0.875, 5.722], [6.841, 7.684, 8.544], [7.987, 10.333, 8.122], [0.408, 7.643, 1.071], [0.087, 3.168, 7.848], [3.622, 7.147, 8.571], [2.605, 9.113, 6.506], [8.392, 8.007, 6.717], [5.743, 9.226, 6.459], [2.155, 5.43, 3.228], [8.93, 3.191, 0.984], [8.777, 5.387, 7.608], [7.368, 1.393, 5.362], [6.587, 10.253, 0.317], [6.259, 8.216, 2.386], [6.969, 5.14, 9.735], [8.197, 7.228, 0.425], [0.867, 3.751, 5.52], [10.618, 9.062, 5.954], [1.253, 8.28, 3.891], [4.088, 9.67, 1.163], [8.081, 1.188, 2.547], [5.952, 2.705, 0.557], [2.647, 2.522, 3.752], [4.687, 4.238, 9.051], [7.97, 4.207, 5.271], [7.884, 5.585, 2.524], [1.872, 8.832, 9.478], [1.056, 2.599, 1.856], [10.587, 0.027, 8.596], [5.015, 1.63, 8.99], [10.017, 1.309, 6.347], [8.174, 9.763, 4.409], [3.441, 3.897, 1.56], [9.195, 10.035, 1.225], [6.502, 3.467, 3.158], [5.203, 5.332, 1.779], [1.076, 6.33, 7.884], [10.553, 1.745, 10.23], [5.512, 6.168, 6.861], [7.736, 2.85, 7.726], [5.464, 3.377, 6.47], [4.462, 1.657, 2.247], [10.299, 6.168, 5.104], [9.712, 2.789, 3.784], [4.582, 0.854, 5.789], [2.8, 6.335, 5.718], [10.597, 4.842, 2.122], [3.07, 10.105, 3.887], [2.999, 1.623, 0.122]], "Sn": [[4.925, 0.835, 0.41], [5.322, 6.127, 8.862], [3.153, 2.876, 9.075], [9.322, 1.665, 8.303], [8.503, 6.433, 9.194], [9.634, 9.237, 7.678], [3.621, 8.37, 10.353], [10.466, 5.006, 6.735], [6.506, 3.064, 9.312], [9.222, 0.951, 4.52], [6.687, 5.254, 4.246], [7.437, 9.825, 2.368], [9.214, 7.837, 4.916], [6.526, 6.632, 1.308], [3.833, 10.5, 7.362], [1.014, 6.93, 9.88], [0.213, 3.64, 0.35], [4.063, 4.663, 6.102], [9.59, 6.441, 1.731], [0.305, 9.34, 2.21], [0.951, 3.764, 3.538]]}}, "run_times": ["melt and quench on the learned potential PET-MAD-S 1.6, 6 runs (98 to 103 atoms): 4,586 to 11,640 s each on 4 vCPUs (AMD EPYC, Intel Xeon).", "r²SCAN+rVV10 relaxation in VASP, 6 runs (98 to 103 atoms): 464 to 929 s each on 16 vCPUs (AMD EPYC, Intel Xeon).", "r²SCAN response to a field in VASP, 4 runs (98 to 103 atoms): 1,102 to 2,092 s each on 16 vCPUs (AMD EPYC, Intel Xeon).", "r²SCAN+rVV10 force constants in VASP, 4 runs (98 to 103 atoms): 1,088 to 1,468 s each on 16 vCPUs (AMD EPYC, Intel Xeon).", "r²SCAN+rVV10 elastic constants in VASP, 6 runs (98 to 103 atoms): 1,411 to 2,490 s each on 16 vCPUs (AMD EPYC, Intel Xeon).", "HSE06 levels in VASP, 4 runs (98 to 103 atoms): 255 to 368 s each on 16 vCPUs (AMD EPYC, Intel Xeon).", "r²SCAN optical spectrum in VASP, 4 runs (98 to 103 atoms): 1,140 to 2,335 s each on 16 vCPUs (AMD EPYC, Intel Xeon)."]}